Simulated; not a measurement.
{"material": "amorphous ZrSiO₄", "defect": "Ta in place of Zr", "method": "These results are calculated by density functional theory, in the hybrid HSE06 unless a key names another functional. The film is modelled by 6 periodic cells, with no surface, which were chosen from 8 for a low energy, a wide gap and few dangling bonds. First the learned potential PET-MAD-S 1.6 quenched them from the melt at about 70 K/ps, with springs to keep hot anions from pairing. r²SCAN then aged each by keeping whichever of over 100 local disturbances lowered it, and r²SCAN+rVV10 relaxed it to zero stress. Plain r²SCAN then relaxed its atoms once more. Each site is a random Zr atom of a cell. The film only relaxes about the defect, and isn't melted or annealed with it, so an impurity that was there during growth may be bonded otherwise. Our plane-wave PAW DFT code relaxed each charge at fixed volume and spin, first in r²SCAN (500 eV) from distorted starts and from the neighbouring charges' structures, and then in HSE06 (450 eV) from the best of those, at Γ. Spin–orbit coupling and zero-point motion are left out. Charged cells have Kumagai and Oba's correction, and vertical levels that of Gake et al., both in our own code, with the film's dielectric constants from perturbation theory in r²SCAN, at Γ in one to three of its cells.", "known_error": "In our tests, mostly on vacancies, H and main-group guests in oxides and nitrides, a site's thermodynamic level in HSE06 moved by 0.05 eV in VASP at the same structures (root mean square), by 0.2 in a cell four times as large, and by 0.2 with 60% more starts, which moved a mean of six sites by 0.1. Most hardly moved, and a few by 1 eV or more. Those starts moved HSE06's vertical levels by 0.4 eV, and formation energies in both HSE06 and r²SCAN by 0.2, apart from two sites in Si₃N₄. Where we compared them, HSE06's gaps of such cells lay from about 1.5 eV under measured ones (SiO₂ and AlN) to about 1 over (Nb₂O₅), so whether a level near an edge is in a real film's gap isn't settled.", "check_against_measurements": "In HSE06, eleven vertical levels in amorphous oxides were 0.9 eV from measured absorption, photoemission and detrapping energies (root mean square), which misses our bar of 0.6, though an absorption also has the attraction that these leave out. The error in a change was 1.2 eV, against 2.1 for predicting none. HSE06's thermodynamic levels in two silicate glasses failed against redox potentials in melts: under 80% of pairs were in order, and changes were worse than predicting none. A melt compensates each charge and these cells don't, and the errors follow the defect's charge, by about 1 eV for each unit.", "definitions": "A level is the Fermi level at which two relaxed charges are equal in energy, whatever barrier lies between them. A vertical level keeps the atoms of its first charge, and has no attraction between electron and hole. Each method's edges are its own highest filled and lowest empty levels of the same cell with nothing added. They can be tail states, and they and the film's own traps can lie on the miscoordinated atoms that a fast quench leaves. U is the level at which a charge gains an electron less that at which it loses one. It is given only at sites where every carrier is on or beside the defect, and the spin on the Ta changes in both steps with no bond between anions made or broken, so its mean needn't be the difference of the mean levels. A carrier counts as spread if under about half of it lies in a sphere of 15 atoms' volume. So small a cell can't hold a shallow, hydrogen-like state. A state with no unpaired electron is spin-restricted. Each method has its own state of each charge, which is the lowest that it found, except that one with a spread carrier has to be 0.7 eV lower to count, and one with a carrier trapped elsewhere 0.5 eV. Charges that weren't tried can be lower, as the film itself can trap further carriers. A bond is any contact within 0.45 Å of the covalent radii's sum that no third atom bridges at over 80°. Formation energies have the Fermi level at the method's own valence edge, and exchange atoms with bcc Ta and ω-Zr. They leave out what the glass itself gained, where undoing the defect shows a gain. If the Ta held all the change, its formal valence would be the charge plus 4.", "charges_tried": ["+1", "0", "−1"], "sites": 6, "levels": [{"charges": "+1/0", "above_valence_edge_in_hse06_ev": {"mean": 4.47, "standard_deviation": 0.16, "sites": 6}, "below_conduction_edge_in_hse06_ev": {"mean": 1.1, "standard_deviation": 0.19, "sites": 6}, "above_valence_edge_by_site_in_hse06_ev": [4.57, 4.38, 4.68, 4.41, 4.54, 4.24], "above_valence_edge_where_all_carriers_are_on_or_beside_the_defect_in_hse06_ev": {"mean": 4.48, "standard_deviation": 0.17, "sites": 5}, "above_valence_edge_in_r2scan_ev": {"mean": 3.66, "standard_deviation": 0.17, "sites": 6}, "notes_on_hse06": ["At 1 of the 6 sites a carrier lies mainly on the film's atoms beyond the defect's first neighbours at charge 0, in a trap that the film has anyway or that the defect made."]}, {"charges": "0/−1", "above_valence_edge_in_hse06_ev": {"mean": 5.0, "standard_deviation": 0.19, "sites": 6}, "below_conduction_edge_in_hse06_ev": {"mean": 0.57, "standard_deviation": 0.17, "sites": 6}, "above_valence_edge_by_site_in_hse06_ev": [4.83, 4.83, 5.25, 4.86, 5.01, 5.21], "above_valence_edge_where_all_carriers_are_on_or_beside_the_defect_in_hse06_ev": {"mean": 5.03, "standard_deviation": 0.2, "sites": 5}, "above_valence_edge_in_r2scan_ev": {"mean": 4.11, "standard_deviation": 0.17, "sites": 6}, "notes_on_hse06": ["At 1 of the 6 sites a carrier lies mainly on the film's atoms beyond the defect's first neighbours at charge 0 and −1, in a trap that the film has anyway or that the defect made."]}], "vertical_levels": [{"from_charge": "+1", "to_charge": "0", "above_valence_edge_in_hse06_ev": {"mean": 5.49, "standard_deviation": 0.13, "sites": 5}, "below_conduction_edge_in_hse06_ev": {"mean": 0.13, "standard_deviation": 0.1, "sites": 5}, "above_valence_edge_by_site_in_hse06_ev": [5.61, 5.3, 5.59, null, 5.5, 5.43], "notes_on_hse06": ["At 1 of the 6 sites there is no value, as a carrier lay away from the defect, the orbital nearest the gap wasn't the defect's, the changed state wasn't found on it, or a calculation failed. The mean leaves such sites out."]}, {"from_charge": "0", "to_charge": "+1", "above_valence_edge_in_hse06_ev": {"mean": 3.32, "standard_deviation": 0.2, "sites": 5}, "below_conduction_edge_in_hse06_ev": {"mean": 2.3, "standard_deviation": 0.23, "sites": 5}, "above_valence_edge_by_site_in_hse06_ev": [3.36, 3.3, 3.54, null, 3.38, 3.0], "notes_on_hse06": ["At 1 of the 6 sites there is no value, as a carrier lay away from the defect, the orbital nearest the gap wasn't the defect's, the changed state wasn't found on it, or a calculation failed. The mean leaves such sites out."]}, {"from_charge": "−1", "to_charge": "0", "above_valence_edge_in_hse06_ev": {"mean": 3.53, "standard_deviation": 0.43, "sites": 5}, "below_conduction_edge_in_hse06_ev": {"mean": 2.08, "standard_deviation": 0.45, "sites": 5}, "above_valence_edge_by_site_in_hse06_ev": [3.52, 3.45, 3.87, null, 3.95, 2.87], "notes_on_hse06": ["At 1 of the 6 sites there is no value, as a carrier lay away from the defect, the orbital nearest the gap wasn't the defect's, the changed state wasn't found on it, or a calculation failed. The mean leaves such sites out."]}], "u_by_charge_in_hse06_ev": {"0": {"mean": 0.54, "standard_deviation": 0.26, "sites": 5}}, "states_in_hse06": [{"charge": "+1", "sites_where_it_is_the_lowest_of_the_charges_tried_somewhere_in_the_gap": 6, "sites_by_unpaired_electrons": {"0": 6}, "bonds_of_the_added_Ta": {"O": {"mean_number": 6.2, "mean_length_angstrom": 2.04}}, "formation_energy_in_r2scan_ev": {"mean": -0.68, "standard_deviation": 0.19, "sites": 6}}, {"charge": "0", "sites_by_where_its_carriers_lie": {"on or beside the defect": 5, "some trapped elsewhere in the film": 1}, "sites_where_it_is_the_lowest_of_the_charges_tried_somewhere_in_the_gap": 6, "sites_by_unpaired_electrons": {"1": 6}, "sites_by_element_with_most_spin": {"Ta": 5, "Zr": 1}, "the_guests_spin_and_bonds_are_of": "the 5 of these sites with no carrier elsewhere", "spin_on_the_added_Ta_where_the_state_has_unpaired_electrons": {"mean": 0.69, "standard_deviation": 0.04, "sites": 5}, "bonds_of_the_added_Ta": {"O": {"mean_number": 6.2, "mean_length_angstrom": 2.11}}, "formation_energy_in_r2scan_ev": {"mean": 2.98, "standard_deviation": 0.21, "sites": 6}}, {"charge": "−1", "sites_by_where_its_carriers_lie": {"on or beside the defect": 5, "some trapped elsewhere in the film": 1}, "sites_where_it_is_the_lowest_of_the_charges_tried_somewhere_in_the_gap": 6, "sites_by_unpaired_electrons": {"0": 5, "2": 1}, "sites_by_element_with_most_spin": {"Zr": 1}, "the_guests_spin_and_bonds_are_of": "the 5 of these sites with no carrier elsewhere", "bonds_of_the_added_Ta": {"O": {"mean_number": 5.8, "mean_length_angstrom": 2.08}}, "formation_energy_in_r2scan_ev": {"mean": 7.09, "standard_deviation": 0.35, "sites": 6}}], "film": {"cells": 6, "atoms_in_a_cell": {"O": 72, "Si": 18, "Zr": 18}, "atoms_of_all_its_cells_by_number_of_bonds_in_r2scan": {"O": {"2": 202, "3": 216, "4": 14}, "Si": {"4": 105, "5": 3}, "Zr": {"5": 14, "6": 57, "7": 35, "8": 2}}, "density_in_r2scan_rvv10_g_per_cm3": 3.78, "static_dielectric_constant_in_r2scan": 10.42, "electronic_dielectric_constant_in_r2scan": 3.32, "gap_in_hse06_ev": 5.57, "gap_in_r2scan_ev": 4.33, "cells_found_to_trap_one_hole_stably_with_nothing_added_in_hse06": "6 of 6", "level_of_that_hole_above_valence_edge_in_hse06_ev": {"mean": 0.85, "standard_deviation": 0.1, "sites": 6}, "cells_found_to_trap_one_electron_stably_with_nothing_added_in_hse06": "6 of 6", "level_of_that_electron_above_valence_edge_in_hse06_ev": {"mean": 5.01, "standard_deviation": 0.16, "sites": 6}}, "run_times": ["a batch of r²SCAN relaxations in our DFT code, 67 runs (108 atoms): 12 to 499 s each on 16 vCPUs (AMD EPYC, Intel Xeon).", "a batch of HSE06 relaxations in our DFT code, 33 runs (108 atoms): 38 to 706 s each on 16 vCPUs (AMD EPYC).", "a batch of HSE06 single points in our DFT code, 5 runs (108 atoms): 160 to 233 s each on 16 vCPUs (AMD EPYC)."]}